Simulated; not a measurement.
{"series": "Loss of Br from TiBr3Z as a radical, in the gas", "what_changes": "the ligand Z, which stays", "about": "These values are gathered from the members' own records, and the series may have further members that aren't given here. A pair of members is compared in the methods that have both. The methods disagree on it if two put it in opposite orders, each by more than any stated margin, and it's otherwise too close to tell if one is within that margin. Signs are counted likewise. A percentage is null where the mean size is within the margin. Agreement between methods doesn't show that they're right.", "quantities": [{"quantity": "the reaction's enthalpy at 298 K, in kJ/mol", "methods_and_checks": ["Single points, in Gaussian bases, on PBE0-D3(BJ) structures, with shared vibrational and spin–orbit terms. CCSD(T) is in a triple-zeta basis, with MP2's correction to quadruple zeta. A member may never have been made. The check that follows covers only the members that are marked as within it. On 30 measured transition metals' bond enthalpies (nearly all to F, Cl or methyl, and none of them to Zr or Hf), ωB97M-V is off by a mean of 18 kJ/mol (4.8%), and passes the marks that were set beforehand."], "members": [{"member": "TiCpBr3 (Z = Cp)", "note": "It's within the check. ωB97M-V's reaction energy is 44 kJ/mol below CCSD(T)'s 315 (both electronic), so the main value is unsure.", "ωB97M-V": 252.4, "PBE0-D3(BJ)": 279.8, "r²SCAN-D4": 309.2, "ωB97M(2)": 301.8, "CCSD(T)": 296.1}, {"member": "Ti(MeCp)Br3 (Z = MeCp, methylcyclopentadienyl)", "note": "It's within the check. ωB97M-V's reaction energy is 43 kJ/mol below CCSD(T)'s 319 (both electronic), so the main value is unsure.", "ωB97M-V": 256.6, "PBE0-D3(BJ)": 283.6, "r²SCAN-D4": 312.2, "ωB97M(2)": 306.0, "CCSD(T)": 300.0}, {"member": "Ti(C5Me5)Br3 (Z = C5Me5, pentamethylcyclopentadienyl)", "note": "It's within the check. Without the double hybrid the functionals' values of the reaction energy still span 51 kJ/mol, and no CCSD(T) decides between them.", "ωB97M-V": 272.5, "PBE0-D3(BJ)": 295.6, "r²SCAN-D4": 323.9, "ωB97M(2)": 322.3}, {"member": "TiBr4 (Z = Br)", "note": "It's within the check. ωB97M-V's reaction energy is 44 kJ/mol below CCSD(T)'s 334 (both electronic), so the main value is unsure.", "ωB97M-V": 271.9, "PBE0-D3(BJ)": 302.8, "r²SCAN-D4": 338.3, "ωB97M(2)": 322.6, "CCSD(T)": 316.0}], "agreement": {"margin": 4.0, "all methods": {"on_each_member's_sign": {"agree": 4, "disagree": 0}, "on_each_pair's_order": {"agree": 4, "disagree": 0, "too_close_to_tell": 2}}, "PBE0-D3(BJ) against ωB97M-V": {"on_each_member's_sign": {"agree": 4, "disagree": 0}, "on_each_pair's_order": {"agree": 4, "disagree": 0, "too_close_to_tell": 2}, "mean_difference": 27.1, "mean_absolute_difference_as_percent_of_the_mean_size": 10.3, "mean_absolute_difference_in_changes_between_members_as_percent_of_their_mean_size": 31.5}, "r²SCAN-D4 against ωB97M-V": {"on_each_member's_sign": {"agree": 4, "disagree": 0}, "on_each_pair's_order": {"agree": 4, "disagree": 0, "too_close_to_tell": 2}, "mean_difference": 57.5, "mean_absolute_difference_as_percent_of_the_mean_size": 21.9, "mean_absolute_difference_in_changes_between_members_as_percent_of_their_mean_size": 61.1}, "ωB97M(2) against ωB97M-V": {"on_each_member's_sign": {"agree": 4, "disagree": 0}, "on_each_pair's_order": {"agree": 5, "disagree": 0, "too_close_to_tell": 1}, "mean_difference": 49.8, "mean_absolute_difference_as_percent_of_the_mean_size": 18.9, "mean_absolute_difference_in_changes_between_members_as_percent_of_their_mean_size": 5.7}, "CCSD(T) against ωB97M-V": {"on_each_member's_sign": {"agree": 3, "disagree": 0}, "on_each_pair's_order": {"agree": 2, "disagree": 0, "too_close_to_tell": 1}, "mean_difference": 43.7, "mean_absolute_difference_as_percent_of_the_mean_size": 16.8, "mean_absolute_difference_in_changes_between_members_as_percent_of_their_mean_size": 3.6}}}, {"quantity": "the length of the bond that breaks, in Å", "methods_and_checks": ["Relaxed in PBE0-D3(BJ), in the DFT code. On 33 measured gas-phase bond lengths, PBE0-D3(BJ) is off by a mean of 0.009 Å (0.5%), and passes the marks that were set beforehand."], "members": [{"member": "TiCpBr3 (Z = Cp)", "PBE0-D3(BJ)": 2.368}, {"member": "Ti(MeCp)Br3 (Z = MeCp, methylcyclopentadienyl)", "PBE0-D3(BJ)": 2.373}, {"member": "Ti(C5Me5)Br3 (Z = C5Me5, pentamethylcyclopentadienyl)", "PBE0-D3(BJ)": 2.378}, {"member": "TiBr4 (Z = Br)", "PBE0-D3(BJ)": 2.311}]}]}